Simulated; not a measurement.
{"formula": "CdCr2O4", "space_group": "Fd-3m", "property": "formation and cohesive energy", "units": {"formation energy": "eV per atom", "cohesive energy": "eV per atom"}, "notes": ["The measured volume is a single paper's, mostly at room temperature, and other papers' can differ from it by 1 or 2%.", "These energies are for 0 K, without zero-point motion, and without spin–orbit coupling unless their method names it.", "The starting structure is a measured one from the Crystallography Open Database, with 14 atoms in the primitive cell.", "The ground states with a U are in r²SCAN+U (U = 1 eV on Cr) and PBE+U (U = 2.8 eV on Cr).", "Each ground state has the lowest of a few collinear magnetic orders, which needn't be the real crystal's.", "A method without structure_from relaxed the crystal itself. Its time sums all of its runs on this crystal, with any search of magnetic orders. A method with structure_from starts from that ground state, whose runs its time leaves out, and so does one with relaxed_again_from, which then relaxes the crystal by its own method. Runs on elements and free atoms, which many crystals share, are mostly left out too. Machines differ, so like runs' times can differ severalfold. K-points are counted before symmetry."], "calculated": {"the local density approximation": [{"method": "LDA", "program": "our DFT code", "notes": ["Its PAW files were made for PBE, and in tests two programs' LDA formation energies typically differed by 0.01 eV per atom, and by 0.02 in oxides."], "values": {"formation energy": -1.904}, "volume_above_measured_percent": -4.8, "magnetic_order": "antiferromagnetic", "vCPU_hours": 1.2, "longest_run": "Our DFT code, LDA relaxation (28 atoms, 64 k-points, spin-polarised, 6 steps): 66 s on 16 vCPUs (AMD EPYC)"}], "GGAs": [{"method": "BLYP", "program": "our DFT code", "values": {"formation energy": -1.861}, "volume_above_measured_percent": 6.1, "magnetic_order": "antiferromagnetic", "vCPU_hours": 0.5, "longest_run": "Our DFT code, BLYP single point (28 atoms, 108 k-points, spin-polarised): 64 s on 4 vCPUs (Intel Xeon)"}, {"method": "PBE", "program": "our DFT code", "values": {"formation energy": -1.727}, "volume_above_measured_percent": 2.7, "magnetic_order": "antiferromagnetic", "vCPU_hours": 0.72, "longest_run": "Our DFT code, PBE single point (28 atoms, 108 k-points, spin-polarised): 84 s on 4 vCPUs (Intel Xeon)"}, {"method": "PBEsol", "program": "our DFT code", "values": {"formation energy": -1.746}, "volume_above_measured_percent": -1.4, "magnetic_order": "antiferromagnetic", "vCPU_hours": 1.5, "longest_run": "Our DFT code, PBEsol single point with band energies (28 atoms, 108 k-points, bands at 64 k-points, spin-polarised): 99 s on 16 vCPUs (Intel Xeon)"}, {"method": "revPBE", "program": "our DFT code", "values": {"formation energy": -1.615}, "volume_above_measured_percent": 5.0, "magnetic_order": "antiferromagnetic", "vCPU_hours": 0.8, "longest_run": "Our DFT code, revPBE single point (28 atoms, 108 k-points, spin-polarised): 1.8 min on 4 vCPUs (Intel Xeon)"}, {"method": "RPBE", "program": "our DFT code", "values": {"formation energy": -1.614}, "volume_above_measured_percent": 5.9, "magnetic_order": "antiferromagnetic", "vCPU_hours": 0.68, "longest_run": "Our DFT code, RPBE single point (28 atoms, 108 k-points, spin-polarised): 65 s on 4 vCPUs (Intel Xeon)"}], "GGAs with dispersion forces": [{"method": "BEEF-vdW", "program": "VASP 6.6.1", "values": {"formation energy": -1.791}, "volume_above_measured_percent": 4.7, "magnetic_order": "antiferromagnetic"}, {"method": "optB86b-vdW", "program": "VASP 6.6.1", "values": {"formation energy": -1.875}, "volume_above_measured_percent": 0.6, "magnetic_order": "antiferromagnetic"}, {"method": "optB88-vdW", "program": "VASP 6.6.1", "values": {"formation energy": -1.972}, "volume_above_measured_percent": 1.7, "magnetic_order": "antiferromagnetic"}, {"method": "PBE+D3", "program": "our DFT code", "values": {"formation energy": -1.739}, "volume_above_measured_percent": 0.8, "magnetic_order": "antiferromagnetic", "vCPU_hours": 0.68, "longest_run": "Our DFT code, PBE+D3 single point (28 atoms, 108 k-points, spin-polarised): 83 s on 4 vCPUs (Intel Xeon)"}, {"method": "rev-vdW-DF2", "program": "VASP 6.6.1", "values": {"formation energy": -1.861}, "volume_above_measured_percent": 0.8, "magnetic_order": "antiferromagnetic"}, {"method": "revPBE+D3", "program": "our DFT code", "values": {"formation energy": -1.647}, "volume_above_measured_percent": 1.2, "magnetic_order": "antiferromagnetic", "vCPU_hours": 0.78, "longest_run": "Our DFT code, revPBE+D3 single point (28 atoms, 108 k-points, spin-polarised): 66 s on 4 vCPUs (AMD EPYC)"}, {"method": "rVV10", "program": "VASP 6.6.1", "values": {"formation energy": -1.914}, "volume_above_measured_percent": 3.8, "magnetic_order": "antiferromagnetic"}, {"method": "vdW-DF-cx", "program": "VASP 6.6.1", "values": {"formation energy": -1.809}, "volume_above_measured_percent": -0.5, "magnetic_order": "antiferromagnetic"}, {"method": "vdW-DF2", "program": "VASP 6.6.1", "values": {"formation energy": -2.047}, "volume_above_measured_percent": 8.3, "magnetic_order": "antiferromagnetic"}, {"method": "vdW-DF3-opt2", "program": "VASP 6.6.1", "values": {"formation energy": -1.887}, "volume_above_measured_percent": 0.3, "magnetic_order": "antiferromagnetic"}], "meta-GGAs": [{"method": "LAK", "program": "VASP 6.6.1", "values": {"formation energy": -2.253}, "volume_above_measured_percent": 3.8, "magnetic_order": "ferromagnetic"}, {"method": "MS2", "program": "VASP 6.6.1", "values": {"formation energy": -2.017}, "volume_above_measured_percent": 0.2, "magnetic_order": "antiferromagnetic"}, {"method": "revTPSS", "program": "VASP 6.6.1", "notes": ["In our tests this functional took one or more elements, which it isn't run on, to energies that seem too low by over 0.1 eV per atom. A compound could do the same."], "values": {"formation energy": -1.778}, "volume_above_measured_percent": 1.0, "magnetic_order": "antiferromagnetic"}, {"method": "r²SCAN", "program": "our DFT code", "values": {"formation energy": -2.131, "cohesive energy": 4.9}, "volume_above_measured_percent": 0.5, "magnetic_order": "antiferromagnetic", "vCPU_hours": 1.4, "longest_run": "Our DFT code, r²SCAN single point (28 atoms, 32 k-points, spin-polarised, light settings): 58 s on 4 vCPUs (Intel Xeon)"}, {"method": "r²SCAN+D3", "program": "our DFT code", "values": {"formation energy": -2.146}, "volume_above_measured_percent": -0.4, "magnetic_order": "antiferromagnetic", "vCPU_hours": 1.6, "longest_run": "Our DFT code, r²SCAN+D3 relaxation (28 atoms, 36 k-points, spin-polarised, 6 steps): 1.7 min on 16 vCPUs (AMD EPYC)"}, {"method": "r²SCAN+D4", "program": "our DFT code", "values": {"formation energy": -2.188}, "volume_above_measured_percent": -0.5, "magnetic_order": "antiferromagnetic", "vCPU_hours": 1.7, "longest_run": "Our DFT code, r²SCAN+D4 relaxation (28 atoms, 36 k-points, spin-polarised, 6 steps): 1.8 min on 16 vCPUs (Intel Xeon)"}, {"method": "r²SCAN+rVV10", "program": "our DFT code", "values": {"formation energy": -2.173, "cohesive energy": 5.06}, "volume_above_measured_percent": -0.5, "magnetic_order": "antiferromagnetic", "vCPU_hours": 1.2, "longest_run": "Our DFT code, r²SCAN+rVV10 relaxation (14 atoms, 4×4×4 k-mesh, spin-polarised, 5 steps): 87 s on 4 vCPUs (Intel Xeon)"}, {"method": "SCAN", "program": "VASP 6.6.1", "values": {"formation energy": -2.2}, "volume_above_measured_percent": -0.1, "magnetic_order": "antiferromagnetic"}], "functionals with a Hubbard U": [{"method": "PBE+U", "program": "our DFT code", "is_fitted_to_such_measurements": true, "notes": ["The reference energies of O₂, F₂, Cl₂ and each metal with a U, and most values of U, were fitted to measured formation enthalpies, which may have included this crystal's."], "values": {"formation energy": -2.099}, "volume_above_measured_percent": 4.3, "magnetic_order": "ferromagnetic", "vCPU_hours": 0.45, "longest_run": "Our DFT code, PBE+U single point (28 atoms, 108 k-points, spin-polarised): 2.1 min on 4 vCPUs (Intel Xeon)"}, {"method": "r²SCAN+U", "program": "our DFT code", "is_fitted_to_such_measurements": true, "notes": ["The reference energies of O₂, F₂, Cl₂ and each metal with a U, and most values of U, were fitted to measured formation enthalpies, which may have included this crystal's."], "values": {"formation energy": -2.118}, "volume_above_measured_percent": 1.0, "magnetic_order": "ferromagnetic", "vCPU_hours": 1.2, "longest_run": "Our DFT code, r²SCAN+U relaxation (14 atoms, 4×4×4 k-mesh, spin-polarised, 5 steps): 72 s on 4 vCPUs (Intel Xeon)"}], "hybrid functionals": [{"method": "B3LYP", "program": "our DFT code", "values": {"formation energy": -2.165}, "volume_above_measured_percent": 2.9, "magnetic_order": "antiferromagnetic", "vCPU_hours": 10, "longest_run": "Our DFT code, B3LYP relaxation (28 atoms, 32 k-points, spin-polarised, 4 steps): 7.5 min on 32 vCPUs (Intel Xeon)"}, {"method": "HSE06", "program": "our DFT code", "values": {"formation energy": -2.042}, "volume_above_measured_percent": 0.1, "magnetic_order": "antiferromagnetic", "vCPU_hours": 9.6, "longest_run": "Our DFT code, HSE06 relaxation (28 atoms, 32 k-points, spin-polarised, 4 steps): 7.5 min on 32 vCPUs (Intel Xeon)"}, {"method": "HSE06+D3", "program": "our DFT code", "values": {"formation energy": -2.061}, "volume_above_measured_percent": -1.9, "magnetic_order": "antiferromagnetic", "vCPU_hours": 11, "longest_run": "Our DFT code, HSE06+D3 relaxation (28 atoms, 32 k-points, spin-polarised, 4 steps): 8.8 min on 32 vCPUs (Intel Xeon)"}, {"method": "HSEsol", "program": "our DFT code", "values": {"formation energy": -2.108}, "volume_above_measured_percent": -2.6, "magnetic_order": "antiferromagnetic", "vCPU_hours": 17, "longest_run": "Our DFT code, HSEsol relaxation (28 atoms, 32 k-points, spin-polarised, 5 steps): 17 min on 32 vCPUs (Intel Xeon)"}, {"method": "PBE0", "program": "our DFT code", "values": {"formation energy": -2.053}, "volume_above_measured_percent": 0.0, "magnetic_order": "antiferromagnetic", "vCPU_hours": 11, "longest_run": "Our DFT code, PBE0 relaxation (28 atoms, 32 k-points, spin-polarised, 4 steps): 9.7 min on 32 vCPUs (AMD EPYC)"}, {"method": "r²SCAN0", "program": "our DFT code", "values": {"formation energy": -2.271}, "volume_above_measured_percent": -1.0, "magnetic_order": "ferromagnetic, undecided", "vCPU_hours": 14, "longest_run": "Our DFT code, r²SCAN0 relaxation (28 atoms, 32 k-points, spin-polarised, 4 steps): 14 min on 32 vCPUs (Intel Xeon)"}, {"method": "r²SCANh", "program": "our DFT code", "values": {"formation energy": -2.199}, "volume_above_measured_percent": -0.2, "magnetic_order": "antiferromagnetic, undecided", "vCPU_hours": 8.7, "longest_run": "Our DFT code, r²SCANh relaxation (28 atoms, 32 k-points, spin-polarised, 4 steps): 7.0 min on 32 vCPUs (Intel Xeon)"}]}, "without_a_value": [{"methods": ["AM05 in VASP"], "why": "It ran, and gave no value of this that we count. Its report says: Elemental O couldn't be calculated in AM05, so there is no formation energy."}, {"methods": ["r²SCAN-L in VASP"], "why": "Our set-up doesn't run it."}, {"methods": ["OFR2 in VASP"], "why": "Our set-up doesn't run it."}]}